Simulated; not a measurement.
{"capacitor": "A film of polar (Pca2₁) Hf₀.₅Zr₀.₅O₂ (001), 8 cation planes thick, at the polar bulk's lattice, between Ti-ended TiN(111) electrodes, with Ti in place of all the outermost cations at the top face", "model": "It's a periodic stack at 0 K, which starts as one domain with abrupt, coherent interfaces, though the search may move their outermost anions. One slab of the electrode joins the film's top to the next image's bottom, which shorts the capacitor. The cell's area is 79.2 Å², each plane has 6 of the film's cations, and the electrodes are strained onto it. The alloy is one ordered arrangement, with the same composition in every layer, so its gap can differ from a random alloy's. Unless a change is named, the film starts stoichiometric, with each face ending in half of a plane of O, one for each outermost cation. Polarisation is counted from the cubic fluorite's, with every O kept between its two planes of cations.", "method": "Plane-wave PAW DFT in VASP 6.6.1 at 520 eV, with 2 irreducible k-points, Gaussian smearing of 0.15 eV and no spin. For each face the learned potential PET-MAD proposed structures, from a basin-hopping search of the registry and the outermost atoms' places, at one orientation of the electrode. Where it found several low ones, they were ranked by three DFT steps each, in a film of 6 cation planes whose middle was held as in the bulk. The whole stack's atoms and its third cell vector were then relaxed in r²SCAN+rVV10, with PET-MAD proposing the steps. Every other method is a single point on that structure. A barrier is the distance from the Fermi level to the film's band edge, extrapolated to its outermost cations along the straight line of the electrostatic potential at its middle's atoms, whose slope is the field. In a polar (001) fluorite that line is fitted with a tail from each face, which falls to 31% a plane, so its field is the one that the middle would have without the faces' distortions. r²SCAN+rVV10's edges are those of a crystal that repeats the film's middle, on a Γ-centred mesh and without spin–orbit coupling. Each other method's edges are those, moved by its difference from r²SCAN+rVV10 in the bulk. r²SCAN+rVV10, PBEsol, LDA and RPBE, whose gaps are too small, are each self-consistent in the whole stack, as is TASK, whose gap is wider. The values with HSE06's edges keep r²SCAN+rVV10's potential and Fermi level in the stack. The polarisation is the Berry phase of the crystal that repeats the middle, and the displacement field adds the electrons' response to the film's field, by PBEsol's optical permittivity. A layer's offset is null where it lacks a fifth or more of the bulk's anions. A contact is a pair within 1.2 times the sum of its covalent radii, and isn't a bond where anions lie between two metals.", "known_errors": "These ideal interfaces miss our marks against measured ones, which are rough, oxidised and full of defects. Our 52 barriers with HSE06's edges are a mean of 0.6 eV (28%) off, counting three that we couldn't calculate as wholly wrong, and their changes between electrodes 0.47 eV (94%), with 71% of signs right. In GaN the Fermi level always came out too near the valence band, by up to 1.2 eV. In our own tests, HSE06 in the whole stack differed from its edges alone by a mean of 0.15 eV, and by up to 0.7 (25%). An electrode twice as thick moved two stacks' barriers by up to 0.07 eV (3%), and Quantum ESPRESSO matched VASP's PBEsol barriers to a mean of 0.01 eV (under 1%). The barriers' changes on switching also miss our mark. Eight are a mean of 0.7 eV (130%) from measured ones, which is worse than guessing no change. SrRuO₃'s screening length on BaTiO₃ is 2.1 and 3.4 times two measured ones. An electrode twice as thick moved two stacks' changes by 0.05 eV (14 and 10%). The four built-in voltages that we checked against measurements were a mean of 1.3 V (about 190%) off, and two had the wrong sign. These energies have no measured values to be checked against. Faces of nearly the same energy can have very different barriers, and the search can miss a lower one. Between HfO₂, Hf₀.₅Zr₀.₅O₂ and ZrO₂ on one electrode, beyond the usual shift between those films, 30% of the barriers differed by over 0.25 eV (14% of their mean), and the worst by 2.5 eV, which can reverse the change on switching. So such a difference may come from the face that was found, and not from the film or electrode.", "numerical_checks": {"polarised_upwards": "The relaxation took 9 DFT points, and left a largest force of 0.038 eV/Å. With the faces' tails fitted, r²SCAN+rVV10's voltage across the film, as the top's barrier less the bottom's, is -0.27 V, where a plain line gives -0.29. A single point with spin ended with moments of up to 0.67 µB, on Ti, and an energy 0.173 eV a cell lower. A finer k-mesh moves PBEsol's barriers by up to 0.026 eV (0.7% of its gap), and the voltage across the film from -0.158 to -0.132 V (by 17%). Spin moves r²SCAN+rVV10's barriers by up to 0.056 eV (1.2% of its gap), and the voltage across the film from -0.269 to -0.192 V (by 29%).", "polarised_downwards": "The relaxation took 12 DFT points, and left a largest force of 0.021 eV/Å. With the faces' tails fitted, r²SCAN+rVV10's voltage across the film, as the top's barrier less the bottom's, is 0.86 V, where a plain line gives 0.79. A single point with spin ended with moments of up to 0.27 µB, on Ti, and an energy 0.075 eV a cell lower. A finer k-mesh moves PBEsol's barriers by up to 0.007 eV (0.2% of its gap), and the voltage across the film from 0.775 to 0.786 V (by 2%). Spin moves r²SCAN+rVV10's barriers by up to 0.010 eV (0.2% of its gap), and the voltage across the film from 0.862 to 0.879 V (by 2%)."}, "doubts": ["Some of these results are doubtful; see the notes after them."], "the_film's_bulk": {"lattice": "stress-free", "atoms_in_its_cell": 12, "that_cell's_r²SCAN+rVV10_edges_A": [5.245, 5.035, 5.057], "angles_deg": [90.0, 90.0, 90.0], "gaps_eV": {"r²SCAN+rVV10": 4.59, "PBEsol": 4.03, "LDA": 3.97, "RPBE": 4.14, "TASK": 5.33, "HSE06": 5.75}, "the_polar_phase's_r²SCAN+rVV10_polarisation_across_the_film_uC_per_cm2": 54.7, "its_PBEsol_optical_permittivity": 5.22}, "the_electrodes": {"crystal": "rock-salt TiN", "face": "Ti-ended TiN(111)", "r²SCAN+rVV10_bulk_a_b_c_A": [4.222, 4.222, 4.222], "principal_strains_to_fit_the_film_percent": [1.4, 1.2], "atomic_planes": 7, "atoms_in_its_first_plane": {"Ti": 10}}, "on_switching": {"about": "Each polarity has its own lowest interfaces, so these include any change in their bonding or registry, which a real electrode may not follow. The effective screening length is ε₀ times the barrier's change over the displacement field's, and is negative where that bonding outweighs the imperfect screening.", "the_bottom_electrode": {"electron_barrier_with_the_polarisation_pointing_away_less_towards_it_eV": {"r²SCAN+rVV10": 0.48, "PBEsol": 0.41, "LDA": 0.41, "RPBE": 0.43, "TASK": 0.56, "the_methods_agree_in_sign": "yes", "PBEsol_on_a_finer_k-mesh": 0.39, "r²SCAN+rVV10_with_spin": 0.43}, "r²SCAN+rVV10_effective_screening_length_A": 0.045}, "the_top_electrode": {"electron_barrier_with_the_polarisation_pointing_away_less_towards_it_eV": {"r²SCAN+rVV10": 0.65, "PBEsol": 0.52, "LDA": 0.53, "RPBE": 0.59, "TASK": 0.86, "the_methods_agree_in_sign": "yes", "PBEsol_on_a_finer_k-mesh": 0.53, "r²SCAN+rVV10_with_spin": 0.64}, "r²SCAN+rVV10_effective_screening_length_A": 0.061}, "built-in_voltage_as_the_top's_electron_barrier_less_the_bottom's_interpolated_to_no_displacement_field_V": {"r²SCAN+rVV10": 0.35, "PBEsol": 0.35, "LDA": 0.37, "RPBE": 0.35, "TASK": 0.34, "the_methods_agree_in_sign": "yes"}, "mean_of_the_two_electron_barriers_upwards_less_downwards_eV": {"r²SCAN+rVV10": -0.08, "PBEsol": -0.06, "LDA": -0.06, "RPBE": -0.08, "TASK": -0.15, "the_methods_agree_in_sign": "yes"}, "energy_polarised_upwards_less_downwards_J_per_m2": {"r²SCAN+rVV10": -0.3, "PBEsol": -0.24, "LDA": -0.21, "RPBE": -0.31, "the_methods_agree_in_sign": "yes", "PBEsol_on_a_finer_k-mesh": -0.24, "r²SCAN+rVV10_with_spin": -0.32}, "r²SCAN+rVV10_voltage_on_the_top_electrode_that_would_make_both_equally_stable_to_first_order_V": 0.32}, "what_the_change_does": {"about": "These are against the same capacitor with no change. The changed face was searched afresh, so they include any change in its reconstruction or registry, which can outweigh a small change's own effect.", "without_the_change": "It stays polar, with 90% of the bulk's polarisation across its middle, though at a face it became distorted.", "polarised_upwards": {"outcome": "It stays polar, with 95% of the bulk's polarisation across its middle, though at a face it became distorted.", "shift_of_the_top's_electron_barrier_eV": {"r²SCAN+rVV10": 0.25, "PBEsol": 0.28, "LDA": 0.29, "RPBE": 0.26, "TASK": 0.19, "the_methods_agree_in_sign": "yes"}}, "polarised_downwards": {"outcome": "It stays polar, with 82% of the bulk's polarisation across its middle, though at a face it became distorted.", "shift_of_the_top's_electron_barrier_eV": {"r²SCAN+rVV10": 0.36, "PBEsol": 0.34, "LDA": 0.36, "RPBE": 0.35, "TASK": 0.41, "the_methods_agree_in_sign": "yes"}}}, "polarised_upwards": {"outcome": "It stays polar, with 95% of the bulk's polarisation across its middle, though at a face it became distorted.", "between_the_outermost_cation_planes_A": 17.33, "barriers_at_the_bottom_and_top_eV": {"HSE06's edges on r²SCAN+rVV10's line-up": {"for_electrons": [1.33, 1.06], "for_holes": [4.43, 4.7]}, "r²SCAN+rVV10": {"for_electrons": [0.91, 0.64], "for_holes": [3.7, 3.97]}, "PBEsol": {"for_electrons": [0.75, 0.59], "for_holes": [3.28, 3.44]}, "LDA": {"for_electrons": [0.72, 0.59], "for_holes": [3.26, 3.4]}, "RPBE": {"for_electrons": [0.79, 0.58], "for_holes": [3.36, 3.57]}, "TASK": {"for_electrons": [1.13, 0.69], "for_holes": [4.21, 4.64]}, "PBEsol_on_a_finer_k-mesh": {"for_electrons": [0.73, 0.6], "for_holes": [3.31, 3.44]}, "r²SCAN+rVV10_with_spin": {"for_electrons": [0.85, 0.66], "for_holes": [3.75, 3.94]}}, "upward_field_in_the_film_MV_per_cm": {"r²SCAN+rVV10": -1.6, "PBEsol": -0.9, "LDA": -0.8, "RPBE": -1.2, "TASK": -2.5}, "r²SCAN+rVV10_in_the_middle": {"upward_polarisation_of_its_structure_at_no_field_uC_per_cm2": 51.9, "upward_displacement_field_uC_per_cm2": 51.1, "strain_across_the_film_percent": 0.0}, "r²SCAN+rVV10_cation_planes_from_the_bottom": {"height_A": [0.0, 2.49, 5.03, 7.56, 10.09, 12.61, 15.17, 17.33], "cations'_offset_above_their_layer's_anions_A": [null, 0.26, 0.27, 0.28, 0.28, 0.27, 0.26, null], "that_offset_in_the_bulk_A": [0.29, 0.29, 0.29, 0.29, 0.29, 0.29, 0.29, 0.29], "states_at_the_Fermi_level_per_eV_and_cation": [0.22, 0.013, 0.0018, 0.00041, 0.0016, 0.029, 0.14, 0.96], "nearest_phase_of_each_pair_of_neighbouring_layers": ["polar upwards", "polar upwards", "polar upwards", "polar upwards", "polar upwards", "polar upwards", "distorted"], "cations'_mean_Bader_charge_e": [2.19, 2.67, 2.67, 2.67, 2.67, 2.66, 2.62, 1.56]}, "r²SCAN+rVV10_interfaces": {"bottom": {"outermost_cations_to_the_electrode's_first_plane_A": 2.77, "that_plane's_buckling_A": 0.17, "outermost_non-metals'_heights_beyond_those_cations_A": {"O": [1.39, 1.44, 1.49, 1.5, 1.66, 1.67]}, "contacts_from_the_film_to_the_electrode": [{"pair": "O–Ti", "per_nm2": 22.7, "shortest_and_mean_A": [2.08, 2.16]}, {"pair": "Zr–Ti", "per_nm2": 13.9, "shortest_and_mean_A": [2.9, 3.47]}, {"pair": "Hf–Ti", "per_nm2": 12.6, "shortest_and_mean_A": [2.93, 3.4]}], "Bader_charge_of_the_electrode's_nearer_half_e_per_nm2": 6.13, "outermost_non-metals'_mean_Bader_charges_e": {"O": -1.4}, "search": "PET-MAD relaxed 192 structures, and DFT tried 4. In J/m² over the chosen one they had 0.05, 0.00, 0.08, 0.08 in r²SCAN+rVV10, roughly, and -0.01, 0.00, 0.02, 0.09 on PET-MAD."}, "top": {"outermost_cations_to_the_electrode's_first_plane_A": 2.56, "that_plane's_buckling_A": 0.13, "outermost_non-metals'_heights_beyond_those_cations_A": {"O": [1.32, 1.36, 1.4, 1.42, 1.42, 1.47]}, "contacts_from_the_film_to_the_electrode": [{"pair": "O–Ti", "per_nm2": 22.7, "shortest_and_mean_A": [2.04, 2.1]}, {"pair": "Ti–Ti", "per_nm2": 24.0, "shortest_and_mean_A": [2.71, 3.18]}], "the_film_is_reconstructed_here": "Its outermost cations lie up to 1.1 Å from the bulk's sites, and its atoms under the outermost cations lie up to 0.9 Å from the bulk's sites.", "Bader_charge_of_the_electrode's_nearer_half_e_per_nm2": 6.95, "outermost_non-metals'_mean_Bader_charges_e": {"O": -1.36}, "search": "PET-MAD relaxed 192 structures, and DFT tried 4. In J/m² over the chosen one they had 0.01, 0.00, 0.13, 0.10 in r²SCAN+rVV10, roughly, and -0.02, 0.00, 0.05, 0.25 on PET-MAD."}}, "r²SCAN+rVV10_structure": {"formula": "O96Hf21Zr21Ti46N30", "cell_A": [[5.245, 0.0, 0.0], [0.005, 15.105, 0.0], [-2.449, 2.322, 29.776]], "only_these_atoms_are_printed": "those from 0.7 Å inside the outermost cations' planes to 3.7 Å outside", "atoms_x_y_z_A": "Ti 3.40 12.00 -2.87; Ti 0.79 10.48 -2.84; Ti 0.73 13.52 -2.83; Ti 3.26 15.01 -2.77; Ti 0.76 4.48 -2.77; Ti 3.41 2.88 -2.76; Ti 0.67 1.43 -2.74; Ti 3.31 8.99 -2.72; Ti 3.36 5.96 -2.72; Ti 0.75 7.47 -2.70; O 1.68 12.02 -1.67; O 4.31 10.57 -1.66; O 4.22 1.29 -1.50; O 1.44 14.95 -1.49; O 4.10 13.53 -1.44; O 1.44 9.06 -1.39; Hf 5.09 14.99 -0.06; Zr 2.54 2.43 -0.03; Zr 2.52 7.50 -0.03; Hf 5.17 4.92 0.00; Hf 5.20 9.87 0.04; Zr 2.59 12.53 0.08; Ti 2.50 5.01 16.96; Ti 0.02 12.07 17.10; Ti 2.54 0.01 17.27; Ti 5.07 2.25 17.39; Ti 1.78 9.76 17.58; Ti 4.62 8.24 17.69; O 2.74 11.24 18.65; O 2.74 8.28 18.69; O 0.03 3.73 18.73; O 2.64 5.28 18.75; O 0.03 6.79 18.75; O 0.02 12.82 18.80; Ti 3.48 0.73 19.84; Ti 0.96 11.29 19.85; Ti 3.52 12.73 19.86; Ti 0.91 14.31 19.87; Ti 0.82 5.25 19.89; Ti 0.89 2.24 19.90; Ti 0.96 8.31 19.90; Ti 3.60 3.74 19.92; Ti 3.55 9.79 19.94; Ti 3.54 6.77 19.97; N 4.39 14.32 20.96; N 1.79 0.71 21.00; N 1.78 12.81 21.01; N 1.78 3.77 21.02; N 4.41 2.23 21.02; N 4.43 11.30 21.03"}}, "polarised_downwards": {"outcome": "It stays polar, with 82% of the bulk's polarisation across its middle, though at a face it became distorted.", "between_the_outermost_cation_planes_A": 17.24, "barriers_at_the_bottom_and_top_eV": {"HSE06's edges on r²SCAN+rVV10's line-up": {"for_electrons": [0.85, 1.71], "for_holes": [4.88, 4.02]}, "r²SCAN+rVV10": {"for_electrons": [0.43, 1.29], "for_holes": [4.15, 3.28]}, "PBEsol": {"for_electrons": [0.34, 1.12], "for_holes": [3.66, 2.89]}, "LDA": {"for_electrons": [0.32, 1.12], "for_holes": [3.64, 2.84]}, "RPBE": {"for_electrons": [0.36, 1.17], "for_holes": [3.76, 2.95]}, "TASK": {"for_electrons": [0.57, 1.55], "for_holes": [4.74, 3.75]}, "PBEsol_on_a_finer_k-mesh": {"for_electrons": [0.34, 1.13], "for_holes": [3.67, 2.88]}, "r²SCAN+rVV10_with_spin": {"for_electrons": [0.42, 1.3], "for_holes": [4.16, 3.28]}}, "upward_field_in_the_film_MV_per_cm": {"r²SCAN+rVV10": 5.0, "PBEsol": 4.5, "LDA": 4.6, "RPBE": 4.8, "TASK": 5.7}, "r²SCAN+rVV10_in_the_middle": {"upward_polarisation_of_its_structure_at_no_field_uC_per_cm2": -45.1, "upward_displacement_field_uC_per_cm2": -42.8, "strain_across_the_film_percent": 0.3}, "r²SCAN+rVV10_cation_planes_from_the_bottom": {"height_A": [0.0, 2.31, 4.82, 7.36, 9.9, 12.43, 14.98, 17.24], "cations'_offset_above_their_layer's_anions_A": [null, -0.16, -0.24, -0.24, -0.24, -0.24, -0.2, null], "that_offset_in_the_bulk_A": [-0.29, -0.29, -0.29, -0.29, -0.29, -0.29, -0.29, -0.29], "states_at_the_Fermi_level_per_eV_and_cation": [0.31, 0.047, 0.01, 0.00071, 0.00039, 0.003, 0.024, 0.67], "nearest_phase_of_each_pair_of_neighbouring_layers": ["distorted", "polar downwards", "polar downwards", "polar downwards", "polar downwards", "polar downwards", "polar downwards"], "cations'_mean_Bader_charge_e": [1.97, 2.54, 2.64, 2.67, 2.67, 2.67, 2.66, 1.95]}, "r²SCAN+rVV10_interfaces": {"bottom": {"outermost_cations_to_the_electrode's_first_plane_A": 2.64, "that_plane's_buckling_A": 0.19, "outermost_non-metals'_heights_beyond_those_cations_A": {"O": [1.25, 1.27, 1.28, 1.29, 1.46, 1.55]}, "contacts_from_the_film_to_the_electrode": [{"pair": "O–Ti", "per_nm2": 22.7, "shortest_and_mean_A": [2.09, 2.18]}, {"pair": "Hf–Ti", "per_nm2": 12.6, "shortest_and_mean_A": [2.87, 3.27]}, {"pair": "Zr–Ti", "per_nm2": 13.9, "shortest_and_mean_A": [2.89, 3.37]}], "the_film_is_reconstructed_here": "Its atoms under the outermost cations lie up to 0.9 Å from the bulk's sites.", "Bader_charge_of_the_electrode's_nearer_half_e_per_nm2": 5.94, "outermost_non-metals'_mean_Bader_charges_e": {"O": -1.42}, "search": "PET-MAD relaxed 192 structures, and DFT tried 4. In J/m² over the chosen one they had 0.00, 0.08, 0.08, 0.11 in r²SCAN+rVV10, roughly, and 0.00, 0.01, 0.04, 0.08 on PET-MAD."}, "top": {"outermost_cations_to_the_electrode's_first_plane_A": 2.79, "that_plane's_buckling_A": 0.06, "outermost_non-metals'_heights_beyond_those_cations_A": {"O": [1.62, 1.62, 1.63, 1.64, 1.66, 1.66]}, "contacts_from_the_film_to_the_electrode": [{"pair": "O–Ti", "per_nm2": 22.7, "shortest_and_mean_A": [2.03, 2.09]}, {"pair": "Ti–Ti", "per_nm2": 22.7, "shortest_and_mean_A": [2.85, 3.36]}], "Bader_charge_of_the_electrode's_nearer_half_e_per_nm2": 6.72, "outermost_non-metals'_mean_Bader_charges_e": {"O": -1.35}, "search": "PET-MAD relaxed 192 structures, and DFT tried 4. In J/m² over the chosen one they had 0.00, 0.11, 0.19, 0.25 in r²SCAN+rVV10, roughly, and 0.00, 0.10, 0.17, 0.19 on PET-MAD."}}, "r²SCAN+rVV10_structure": {"formula": "O96Ti46Hf21Zr21N30", "cell_A": [[5.245, 0.0, 0.0], [0.005, 15.105, 0.0], [0.043, -0.017, 29.772]], "only_these_atoms_are_printed": "those from 0.7 Å inside the outermost cations' planes to 3.7 Å outside", "atoms_x_y_z_A": "N 2.98 7.55 -3.69; N 0.33 9.07 -3.69; Ti 3.86 0.03 -2.73; Ti 1.20 1.54 -2.71; Ti 1.21 13.61 -2.67; Ti 3.77 3.05 -2.67; Ti 1.23 7.58 -2.65; Ti 3.87 6.00 -2.64; Ti 1.15 4.58 -2.60; Ti 3.72 12.09 -2.59; Ti 3.83 9.04 -2.58; Ti 1.18 10.59 -2.55; O 2.09 0.03 -1.55; O 4.68 1.53 -1.46; O 4.56 13.79 -1.29; O 1.99 3.12 -1.28; O 2.01 12.11 -1.27; O 4.64 4.37 -1.25; Zr 2.84 4.99 -0.13; Hf 0.27 12.43 -0.03; Zr 2.82 10.09 -0.02; Hf 0.30 2.75 -0.01; Hf 0.19 7.71 0.02; Zr 3.16 15.01 0.18; O 4.42 3.58 16.55; O 4.38 13.62 16.56; O 4.39 8.62 16.56; O 1.76 14.04 16.59; O 1.80 3.99 16.59; O 1.77 9.06 16.61; Ti 0.22 15.05 17.07; Ti 2.85 7.61 17.07; Ti 0.27 4.93 17.32; Ti 2.91 2.64 17.32; Ti 2.75 12.47 17.33; Ti 0.12 10.19 17.33; O 2.98 1.44 18.86; O 0.36 6.11 18.86; O 0.34 0.02 18.87; O 2.97 7.53 18.87; O 3.01 13.59 18.90; O 0.37 9.05 18.90; Ti 3.82 3.01 20.00; Ti 1.20 4.56 20.01; Ti 3.81 15.10 20.02; Ti 3.83 12.07 20.02; Ti 1.18 7.56 20.03; Ti 1.21 10.56 20.03; Ti 1.30 13.58 20.05; Ti 1.29 1.52 20.05; Ti 3.91 6.04 20.05; Ti 3.92 9.06 20.06"}}, "notes_on_the_results": {"doubts": ["With the film polarised upwards, spin moves r²SCAN+rVV10's barriers by up to 0.056 eV (1.2% of its gap), and the voltage across the film from -0.269 to -0.192 V (by 29%).", "With the film polarised upwards, the top face's electron barrier hardly rises from PBEsol to r²SCAN+rVV10, though the gap does, so electrons in the film probably pin it, and its value with HSE06's edges may be too high."]}, "run_times": ["r²SCAN+rVV10 relaxation of the film's bulk crystal in VASP (12 atoms): 974 s on 32 vCPUs (AMD EPYC).", "r²SCAN+rVV10, PBEsol, LDA, RPBE, TASK band edges of the film's bulk crystal in VASP (12 atoms): 110 s on 32 vCPUs (AMD EPYC).", "HSE06 band edges of the film's bulk crystal in VASP (12 atoms): 2,856 s on 32 vCPUs (AMD EPYC).", "r²SCAN+rVV10 Berry phases and PBEsol optical permittivity of the film's bulk crystal in VASP (12 atoms): 1,084 s on 32 vCPUs (AMD EPYC).", "r²SCAN+rVV10 relaxation of an electrode's bulk crystal in VASP (8 atoms): 752 s on 16 vCPUs (AMD EPYC).", "search for an interface's structure with the learned potential PET-MAD, 4 runs (142 atoms): 795 to 955 s each on 32 vCPUs (AMD EPYC).", "first relaxation of a capacitor with the learned potential PET-MAD, 18 runs (178 to 214 atoms): 13 to 52 s each on 8 vCPUs (AMD EPYC, Intel Xeon).", "r²SCAN+rVV10 relaxation of a capacitor in VASP, with steps from PET-MAD, 20 runs (178 to 214 atoms): 3,200 to 9,263 s each on 32 vCPUs (AMD EPYC, Intel Xeon).", "r²SCAN+rVV10 single point of a capacitor in VASP, with Bader charges by critic2, 3 runs (214 atoms): 1,794 to 3,729 s each on 32 vCPUs (AMD EPYC, Intel Xeon).", "PBEsol, LDA, RPBE single points of a capacitor in VASP, 3 runs (214 atoms): 2,857 to 8,622 s each on 32 vCPUs (AMD EPYC, Intel Xeon).", "PBEsol single point of a capacitor in VASP, 3 runs (214 atoms): 2,656 to 9,528 s each on 32 vCPUs (AMD EPYC).", "r²SCAN+rVV10 single point of a capacitor with spin in VASP, 3 runs (214 atoms): 4,766 to 5,934 s each on 32 vCPUs (AMD EPYC, Intel Xeon).", "TASK single point of a capacitor in VASP, 3 runs (214 atoms): 1,536 to 1,863 s each on 32 vCPUs (AMD EPYC, Intel Xeon).", "r²SCAN+rVV10 band edges and Berry phase of a crystal that repeats the film's middle in VASP, 3 runs (12 atoms): 80 to 89 s each on 32 vCPUs (AMD EPYC, Intel Xeon)."]}